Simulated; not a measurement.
{"formula": "PuPd2Si2", "space_group": "I4/mmm", "property": "a calculation that gave no result", "of": {"calculation": "a slab", "settings": {"faces": 3, "most_electrons": 2100, "hybrid_electrons": 1200, "states": true, "thickness": 12, "hybrid": false}, "face": "(0 0 1)", "cut": "2 of 3"}, "method": {"name": "a slab, for the crystal as relaxed in r²SCAN", "program": "dft"}, "notes": ["The remaining notes are on the crystal's structure and ground state.", "A partly filled 5f shell has several states in r²SCAN, and a calculation can end in one that is up to 0.1 eV per atom above the lowest, with another gap and another ranking of the magnetic orders. In our tests, r²SCAN's volumes for metals with moments on plutonium ran from 6% too small to 10% too large.", "The ground state's moments on plutonium are the spins alone, without the orbital moments that spin–orbit coupling brings. The real moments on plutonium, and their order, may be quite different, and in many such metals they vanish.", "DFT can miss strong correlation in the 5f bands of plutonium, so the real states at the Fermi level may be quite different.", "r²SCAN can give a metal moments that are too large, or that the real one lacks, and can choose the wrong order."], "caution": "The crystal's structure or ground state is in some doubt; see the notes after the results.", "structure": {"cell": {"a": 4.138, "c": 10.077}, "sites": [["Pu", "2a", 0, 0, 0], ["Pd", "4d", 0, 0.5, 0.25], ["Si", "4e", 0, 0, 0.3843]], "relaxed_in": "r²SCAN", "starting_structure": "a calculated one from the Materials Project"}, "ground_state": {"method": "r²SCAN", "program": "dft", "energy_above_hull_meV_per_atom": 0, "magnetic_order": "antiferromagnetic"}, "notes_on_the_results": {"notes": ["The slab of (0 0 1) gave no values. A run needed more time or memory than it was given.", "The remaining notes are on the crystal's structure and ground state.", "In its magnetic order, a distortion strains the crystal by up to 0.3% and shifts atoms by up to 0.03 Å, which is averaged out in the structure that is given.", "Spin–orbit coupling takes the ground state's density of states at the Fermi level from 0.85 to 0.67 per eV per atom. So large a change may come from a sharp peak, and is then unreliable."]}, "run_times": {"this_calculation": ["The learned potential PET-OMat, first guess at the structure, which DFT may not use (10 atoms): 10 s on 4 vCPUs (AMD EPYC).", "The learned potential PET-OMat, screening and relaxations of candidate slabs, 4 runs (at most 96 atoms): from 36 s (1 face) to 1.9 min (12 faces) on 16 vCPUs, summing to 4.2 min.", "r²SCAN relaxation in a fixed cell, with its SCF unconverged, 6 runs (spin-polarised, cell with vacuum): from 9.3 min (20 atoms, 45 k-points) to 2.3 h (60 atoms, 25 k-points) on 16 vCPUs (AMD EPYC), summing to 6.7 h.", "r²SCAN relaxation in a fixed cell, with its SCF unconverged (60 atoms, 27 k-points, spin-polarised, cell with vacuum): 55 min on 32 vCPUs (Intel Xeon).", "r²SCAN relaxation in a fixed cell, 2 runs (spin-polarised, cell with vacuum): 40 min (20 atoms, 45 k-points, 5 steps) and 2.0 h (40 atoms, 35 k-points, 4 steps) on 32 vCPUs.", "r²SCAN relaxation in a fixed cell, 2 runs (spin-polarised, cell with vacuum, 4 steps): 15 min (20 atoms, 81 k-points) and 31 min (30 atoms, 45 k-points) on 16 vCPUs (AMD EPYC).", "r²SCAN single point, with its SCF unconverged, 4 runs (spin-polarised, cell with vacuum): from 15 min (20 atoms, 196 k-points) to 40 min (40 atoms, 70 k-points) on 16 vCPUs, summing to 98 min.", "r²SCAN single point, 5 runs (spin-polarised): from 9.8 min (10 atoms, 1,764 k-points) to 73 min (30 atoms, 98 k-points, cell with vacuum) on 32 vCPUs, summing to 2.7 h.", "r²SCAN single point, 3 runs (spin-polarised): from 3.7 min (10 atoms, 1,274 k-points) to 11 min (20 atoms, 630 k-points) on 16 vCPUs (AMD EPYC), summing to 23 min.", "r²SCAN relaxation in a fixed cell, out of memory (60 atoms, 25 k-points, spin-polarised, cell with vacuum): 6 s on 32 vCPUs (AMD EPYC).", "Together these used 353 vCPU-hours."]}}